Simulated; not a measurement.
{"formula": "Sr2Ni3IrAs4", "space_group": "P-4m2", "property": "relaxed structure and formation energy", "method": {"name": "r²SCAN", "program": "dft", "known_error": "On magnetic metals in our tests, it missed measured formation enthalpies by 0.08 eV per atom and volumes by 2% on average. Its competing phases and elements may have used any of our builds. Put on one zero, their energies agreed within 0.13 meV per atom in nine of ten, but about one magnetic run in fifty ended in another state."}, "notes": ["A learned potential took the relaxation's first steps, and DFT finished it. No distortion of lower symmetry was looked for, except any that an order of spins or orbitals brings, so the crystal may be unstable against one.", "The values with spin–orbit coupling rest on a further run, with no atom moved and the spins started along c. All the others leave it out.", "The hull is built from a list of measured and predicted phases of these elements, in the same method. Most of those were relaxed by a learned potential and then loosely by DFT, which in a few left the potential's cell as it was.", "In our tests the cohesive energies of 22 transition metals missed by 0.4 eV per atom on average, and a compound carries its elements' errors in proportion.", "The states at the Fermi level are averaged over about 0.1 eV.", "A label such as Ni1 counts that element's sites, in the structure's order.", "Our list of phases has no other structure of this formula, so none was compared.", "r²SCAN can give a metal moments that are too large, or that the real one lacks, and can choose the wrong order."], "caution": "Some of these results are doubtful; see the notes after them.", "structure": {"cell": {"a": 4.22, "c": 9.845}, "sites": [["Sr", "2g", 0, 0.5, 0.2562], ["Ni", "1a", 0, 0, 0], ["Ni", "2g", 0, 0.5, 0.6144], ["Ir", "1b", 0.5, 0.5, 0], ["As", "1c", 0.5, 0.5, 0.5], ["As", "1d", 0, 0, 0.5], ["As", "2g", 0, 0.5, 0.8626]], "relaxed_in": "r²SCAN", "before_relaxation": {"source": "a calculated one from the Alexandria database", "space_group": "P-4m2", "cell": {"a": 4.281, "c": 9.815}, "sites": [["Sr", "2g", 0, 0.5, 0.2554], ["Ni", "1a", 0, 0, 0], ["Ni", "2g", 0, 0.5, 0.617], ["Ir", "1b", 0.5, 0.5, 0], ["As", "1c", 0.5, 0.5, 0.5], ["As", "1d", 0, 0, 0.5], ["As", "2g", 0, 0.5, 0.8661]]}}, "values": {"formation_energy_eV_per_atom": -0.68, "energy_above_hull_meV_per_atom": 54, "cohesive_energy_eV_per_atom": 4.3, "band_gap_eV": 0.0, "states_at_fermi_level_per_eV_per_atom": 0.57, "unenhanced_sommerfeld_coefficient_mJ_per_K2_per_mol_of_atoms": 1.35, "density_g_per_cm3": 7.98, "volume_Å3_per_atom": 17.54, "magnetic_order": "antiferromagnetic", "kind_of_order_is_decided_in_this_method": false, "net_moment_μB_per_formula_unit": 0.0, "formation_energy_with_spin_orbit_eV_per_atom": -0.678, "band_gap_with_spin_orbit_eV": 0.0, "states_at_fermi_level_with_spin_orbit_per_eV_per_atom": 0.6, "dimensions_of_bonding": 3, "is_polar": false, "nearest_neighbours_Å": {"Ni–As": 2.39, "Ir–As": 2.51, "Sr–As": 3.2}, "neighbours": {"Sr": "8 As (4 at 3.20 and 4 at 3.21 Å) [1 more As at 3.87 Å]", "Ni1": "4 As at 2.51 Å and 4 Ir at 2.98 Å [NiAs₄ tetrahedron, angles 107 to 115°]", "Ni2": "5 As (4 at 2.39 and 1 at 2.44 Å) [distorted NiAs₅ square pyramid]", "Ir": "4 As at 2.51 Å and 4 Ni at 2.98 Å [IrAs₄ tetrahedron, angles 107 to 115°]", "As1 and As2": "4 Ni at 2.39 Å and 4 Sr at 3.20 Å", "As3": "3 Ni (1 at 2.44 and 2 at 2.51 Å), 2 Ir at 2.51 Å and 4 Sr at 3.21 Å"}, "shortest_distances_of_other_pairs_Å": {"Sr–Ni": 3.24, "Sr–Ir": 3.29, "Ni–Ni": 3.74}, "lowest_mixture_of_other_formulas": [{"formula": "SrNi5As3", "space_group": "Cmcm", "share_of_atoms": 0.54, "formation_energy_eV_per_atom": -0.551, "structure_is_from": "the Materials Project"}, {"formula": "SrAs", "space_group": "P-62m", "share_of_atoms": 0.2, "formation_energy_eV_per_atom": -1.291, "structure_is_from": "the Materials Project"}, {"formula": "SrIr2As2", "space_group": "P3_221", "share_of_atoms": 0.2, "formation_energy_eV_per_atom": -0.725, "structure_is_by_analogy": true}, {"formula": "IrAs2", "space_group": "P2_1/c", "share_of_atoms": 0.06, "formation_energy_eV_per_atom": -0.555, "structure_is_from": "the Materials Project"}], "energy_above_that_mixture_meV_per_atom": 54}, "notes_on_the_results": {"notes": ["Through its 8 As, Sr shares faces with 4 Sr and 5 Ni, edges with 4 Sr, 2 Ni and 2 Ir, and corners with 4 Sr, 8 Ni and 4 Ir. Through its 4 As, Ni1 shares edges with 4 Sr and 4 Ir, and corners with 8 Sr and 8 Ni (Ni–As–Ni 115 to 123°). Through its 5 As, Ni2 shares faces with 5 Sr, edges with 4 Ni, and corners with 4 Sr, 6 Ni (Ni–As–Ni 123 to 124°) and 2 Ir. Through its 4 As, Ir shares edges with 4 Sr and 4 Ni, and corners with 8 Sr, 4 Ni and 4 Ir (Ir–As–Ir 115°).", "The formation energy is relative to fcc Sr (ferromagnetic in r²SCAN, unlike the real metal; the moments lower that metal by about 8 meV per Sr atom), ferromagnetic fcc Ni, fcc Ir and black As (not its usual form).", "The magnetic order is undecided, since the lowest states are too close to rank with confidence."]}, "run_times": {"relaxation_and_ground_state": ["The learned potential PET-OMat, first guess at the structure, which DFT may not use (10 atoms): 9 s on 4 vCPUs (AMD EPYC).", "r²SCAN single point, 11 runs: from 10 s (10 atoms, 196 k-points, light settings) to 53 s (20 atoms, 98 k-points, spin-polarised, light settings) on 4 vCPUs, summing to 5.2 min.", "r²SCAN single point, 8 runs (spin-polarised): from 18 s (10 atoms, 576 k-points) to 73 s (40 atoms, 54 k-points, light settings) on 16 vCPUs (AMD EPYC), summing to 5.7 min.", "r²SCAN relaxation (10 atoms, 256 k-points, spin-polarised, 6 steps): 36 s on 16 vCPUs (AMD EPYC).", "r²SCAN single point with band energies (20 atoms, 288 k-points, bands at 77 k-points, spin-polarised): 77 s on 16 vCPUs (AMD EPYC).", "r²SCAN single point with density of states (20 atoms, 50 k-points, 400-point k-mesh for the density of states, spin-polarised): 32 s on 16 vCPUs (AMD EPYC).", "r²SCAN+SOC single point with density of states (20 atoms, 50 k-points, 400-point k-mesh for the density of states): 99 s on 16 vCPUs (AMD EPYC).", "Together these used 3.0 vCPU-hours."]}}